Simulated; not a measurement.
{"formula": "Hg2SnSiAs4", "space_group": "I-4", "property": "phonon spectrum", "method": {"name": "harmonic phonons by finite displacements in r²SCAN+rVV10", "program": "The DFT code for the forces and phonopy 4.13 for the dynamical matrices, with our own scripts for the force constants, their interpolation and the sums", "known_error": "In our tests on crystals that r²SCAN makes metals without moments, the entropy at 298 K was typically 2% from the measured one and at worst 13% too low (13 crystals), the highest optical frequency at Γ, without any longitudinal shift, typically 4% and at worst 14% (14), and the zone's boundary wasn't tested. Those tests had phonopy's usual interpolation, and not this one, which hasn't been tested against measurement. It's least sure for the softest sound waves, which it can make too stiff or too soft, and so for the displacements, above all in layers, chains or molecules."}, "notes": ["The force constants are from frozen waves at 4 distinct wavevectors, on a superlattice that is at least 11 Å across. The softest waves were calculated again with more k-points.", "The electrons are smeared by 0.15 eV, which weakens any anomaly that comes from the Fermi surface.", "The sums over the modes are given whether or not the crystal survives to each temperature, and leave out anharmonicity, thermal expansion and the electrons' part.", "The k-points can move a metal's low modes far: in our tests a denser mesh raised one by half in one metal, and made a large imaginary one real in another.", "An instability that the Fermi surface causes between the calculated wavevectors could be missed, as could a weak one to a uniform strain.", "The Debye temperature is that of a Debye spectrum with the same mean frequency, and can lie far from the usual one, which rests on the sound waves.", "Wavevectors q are in the reciprocal axes of the conventional cell.", "The values leave out spin–orbit coupling."], "caution": "Some of these results are doubtful; see the notes after them.", "structure": {"cell": {"a": 5.995, "c": 11.52}, "sites": [["Hg", "2a", 0, 0, 0], ["Hg", "2c", 0, 0.5, 0.25], ["Sn", "2b", 0, 0, 0.5], ["Si", "2d", 0, 0.5, 0.75], ["As", "8g", 0.2289, 0.2697, 0.6332]], "relaxed_in": "r²SCAN+rVV10", "starting_structure": "a calculated one from the Open Quantum Materials Database"}, "values": {"has_imaginary_modes": false, "highest_frequency_cm-1": 386, "optical_frequencies_at_gamma_cm-1": [22, 22, 43, 48, 73, 73, 136, 136, 170, 183, 183, 183, 185, 185, 210, 222, 222, 231, 366, 368, 368], "frequencies_at_zone_boundary_cm-1": {"q = (0, 0, 1)": [17, 17, 33, 37, 39, 39, 68, 68, 99, 132, 145, 145, 178, 178, 178, 188, 204, 205, 226, 226, 236, 370, 379, 379], "q = (1/2, 1/2, 0)": [23, 25, 33, 35, 39, 47, 71, 73, 104, 129, 148, 158, 173, 179, 181, 183, 204, 206, 224, 229, 230, 369, 372, 386], "q = (1/2, 0, 1/2)": [27, 28, 32, 46, 47, 59, 71, 77, 97, 127, 138, 152, 169, 177, 187, 190, 191, 207, 223, 230, 232, 356, 375, 377]}, "dispersion_cm-1": {"(ζ, 0, 0)": {"ζ = 0": [0, 0, 0, 22, 22, 43, 48, 73, 73, 136, 136, 170, 183, 183, 183, 185, 185, 210, 222, 222, 231, 366, 368, 368], "ζ = 1/4*": [21, 22, 27, 31, 47, 48, 54, 75, 77, 133, 137, 165, 172, 180, 185, 187, 192, 207, 223, 226, 231, 361, 371, 372], "ζ = 1/2*": [25, 29, 32, 40, 52, 61, 67, 79, 94, 130, 137, 152, 168, 178, 186, 191, 191, 207, 224, 229, 232, 356, 375, 376], "ζ = 3/4*": [23, 25, 36, 37, 45, 48, 69, 74, 101, 135, 142, 143, 173, 176, 184, 188, 198, 206, 226, 228, 233, 364, 378, 379], "ζ = 1": [17, 17, 33, 37, 39, 39, 68, 68, 99, 132, 145, 145, 178, 178, 178, 188, 204, 205, 226, 226, 236, 370, 379, 379]}, "(ζ, ζ, 0)": {"ζ = 0": [0, 0, 0, 22, 22, 43, 48, 73, 73, 136, 136, 170, 183, 183, 183, 185, 185, 210, 222, 222, 231, 366, 368, 368], "ζ = 1/8*": [17, 17, 21, 27, 37, 47, 50, 73, 77, 134, 138, 167, 176, 180, 185, 186, 190, 209, 222, 224, 231, 364, 370, 371], "ζ = 1/4*": [20, 25, 28, 33, 49, 54, 63, 73, 86, 130, 142, 162, 171, 177, 186, 188, 193, 209, 224, 226, 230, 362, 371, 376], "ζ = 3/8*": [23, 25, 33, 38, 44, 50, 69, 75, 98, 129, 146, 158, 171, 177, 183, 187, 198, 209, 224, 228, 230, 367, 370, 383], "ζ = 1/2": [23, 25, 33, 35, 39, 47, 71, 73, 104, 129, 148, 158, 173, 179, 181, 183, 204, 206, 224, 229, 230, 369, 372, 386]}, "(0, 0, ζ)": {"ζ = 0": [0, 0, 0, 22, 22, 43, 48, 73, 73, 136, 136, 170, 183, 183, 183, 185, 185, 210, 222, 222, 231, 366, 368, 368], "ζ = 1/4*": [13, 13, 23, 23, 24, 45, 48, 72, 72, 138, 138, 166, 181, 182, 182, 185, 189, 211, 222, 222, 232, 366, 370, 370], "ζ = 1/2*": [18, 18, 29, 29, 33, 42, 65, 70, 70, 141, 141, 156, 179, 181, 181, 186, 194, 210, 224, 224, 233, 367, 374, 374], "ζ = 3/4*": [18, 18, 33, 36, 36, 39, 68, 68, 87, 142, 144, 144, 178, 179, 179, 188, 200, 208, 225, 225, 235, 369, 378, 378], "ζ = 1": [17, 17, 33, 37, 39, 39, 68, 68, 99, 132, 145, 145, 178, 178, 178, 188, 204, 205, 226, 226, 236, 370, 379, 379]}}, "density_of_states": {"bin_width_cm-1": 20, "percent_of_modes": [1, 15, 9, 9, 2, 1, 6, 6, 8, 13, 5, 12, 0, 0, 0, 0, 0, 1, 11, 1]}, "mean_frequency_cm-1": 158, "mean_frequency_by_element_cm-1": {"Hg": 61, "Sn": 132, "Si": 323, "As": 172}, "debye_temperature_of_the_mean_frequency_K": 303, "widest_gap_cm-1": 120, "branch_groups": [{"branches": 9, "range_cm-1": [0, 105], "kinetic_energy_percent": {"Hg": 56, "As": 24, "Sn": 18}}, {"branches": 9, "range_cm-1": [127, 211], "kinetic_energy_percent": {"As": 81, "Hg": 11}}, {"branches": 3, "range_cm-1": [222, 236], "kinetic_energy_percent": {"As": 68, "Sn": 31}}, {"branches": 3, "range_cm-1": [356, 386], "kinetic_energy_percent": {"Si": 81, "As": 19}}], "zero_point_energy_meV_per_atom": 29.4, "vibrational_free_energy_meV_per_atom": {"50 K": 28, "100 K": 21, "200 K": -5, "298 K": -41, "600 K": -195, "1000 K": -458}, "vibrational_entropy_J_per_K_mol_atoms": {"50 K": 8.4, "100 K": 17.4, "200 K": 30.8, "298 K": 39.9, "600 K": 56.7, "1000 K": 69.3}, "isochoric_heat_capacity_J_per_K_mol_atoms": {"50 K": 9.7, "100 K": 16.4, "200 K": 21.7, "298 K": 23.3, "600 K": 24.5, "1000 K": 24.8}, "isochoric_specific_heat_at_298_K_J_per_g_K": 0.22, "mean_on_site_force_constant_N_per_m": {"Hg": 74, "Sn": 161, "Si": 190, "As": 154}, "rms_displacement_along_one_axis_at_298_K_Å": {"Hg": 0.171, "Sn": 0.107, "Si": 0.099, "As": 0.116}, "rms_displacement_along_one_axis_at_0_K_Å": {"Hg": 0.046, "Sn": 0.04, "Si": 0.05, "As": 0.044}, "rms_displacement_by_axis_at_298_K_Å": {"Hg": {"c": 0.17, "perpendicular to c": 0.172}, "Sn": {"c": 0.104, "perpendicular to c": 0.108}, "Si": {"c": 0.098, "perpendicular to c": 0.099}, "As": {"c": 0.123, "perpendicular to c": 0.112}}}, "ground_state": {"method": "r²SCAN+rVV10", "program": "dft", "energy_above_hull_meV_per_atom": 31, "magnetic_order": "none"}, "notes_on_the_results": {"notes": ["For the interpolation, each force constant is shared among its pair's periodic images, with weights that fall as the seventh power of their distance, and the shares are then adjusted to meet Born and Huang's conditions of rotational invariance and zero stress. That leaves the modes at the superlattice's own wavevectors as they were calculated.", "The zone's boundary is listed only where a wave doubles the cell. The softest mode there has 82% of its kinetic energy on Hg and 17% on As, and moves the atoms mostly perpendicular to c. Hg moves furthest.", "It's calculated as a metal, without LO–TO splitting, so if the real crystal has a gap, the top of each band of modes may be too low.", "The dispersion's lines are in the reciprocal axes of the conventional cell, and run from Γ up to the wave that doubles the primitive cell. A point with * is interpolated, which is least sure for the lowest branches, and can make a real mode imaginary, or an imaginary one real.", "The remaining notes are on the crystal's structure and ground state.", "The ground state's bands, in r²SCAN+rVV10, touch or overlap only slightly, and that functional can close a real gap."]}, "run_times": {"this_property": ["r²SCAN+rVV10 single point, 67 runs: from 20 s (8 atoms, 576 k-points) to 2.6 min (16 atoms, 512 k-points) on 16 vCPUs, summing to 73 min.", "phonopy, phonon spectrum and thermal properties from given force constants (8 atoms): 2 s on 4 vCPUs (Intel Xeon).", "phonopy, phonon spectrum and thermal properties from given force constants (8 atoms): 2 s on 1 vCPU (Intel Xeon).", "phonopy, phonon density of states from given force constants (8 atoms): 1 s on 1 vCPU (Intel Xeon).", "phonopy, phonon dispersion from given force constants (8 atoms): 1 s on 1 vCPU (Intel Xeon).", "Together these used 20 vCPU-hours."]}}